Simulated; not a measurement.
{"formula": "Sr2Pd6P3", "space_group": "P-62m", "property": "electric field gradients and quadrupole couplings", "method": {"name": "r²SCAN", "program": "dft", "known_error": "In our tests on 74 crystals, 83 quadrupole couplings of various elements lay typically 10% from the measured ones, and within 25% four times in five, though small ones can be far off."}, "notes": ["The gradients are for atoms at rest. Vzz is the tensor's principal value of largest size. A coupling is the size of eQVzz/h, for the isotope's tabulated quadrupole moment Q (Stone, IAEA, INDC(NDS)-0833, 2021). A site's number counts its element's sites in the structure's order."], "caution": "Some of these results are doubtful; see the notes after them.", "values": {"sites": {"Sr": {"Vzz_1e21_V_per_m2": 1.78, "asymmetry": 0.0, "Vzz_axis": "along c", "isotope": "87Sr", "quadrupole_coupling_size_MHz": 13.1, "highest_NQR_line_MHz": 2.18}, "Pd1": {"Vzz_1e21_V_per_m2": null}, "Pd2": {"Vzz_1e21_V_per_m2": null}, "P": {"Vzz_1e21_V_per_m2": -1.15, "asymmetry": 0.18}}}, "structure": {"cell": {"a": 7.333, "c": 4.289}, "sites": [["Sr", "2c", "1/3", "2/3", 0], ["Pd", "3f", 0.2123, 0, 0], ["Pd", "3g", 0.6986, 0, 0.5], ["P", "3g", 0.3592, 0, 0.5]], "relaxed_in": "r²SCAN", "starting_structure": "a calculated one from the Alexandria database"}, "ground_state": {"method": "r²SCAN", "program": "dft", "energy_above_hull_meV_per_atom": 49, "magnetic_order": "none"}, "notes_on_the_results": {"notes": ["In 10²¹ V/m², Vzz comes out as +6.32 (asymmetry 0.70) at Pd1 and −0.75 (asymmetry 0.17) at Pd2. That isn't given as a value, since it's what is left of large parts that cancel, on which our codes have disagreed.", "At P, a coarser mesh of k-points may change the gradient by up to a quarter, or by 0.04 × 10²¹ V/m² where it is small."]}, "run_times": {"this_property": ["r²SCAN single point with electric field gradients (11 atoms, 1,215 k-points): 14 s on 16 vCPUs (AMD EPYC).", "r²SCAN single point with electric field gradients (11 atoms, 588 k-points): 29 s on 4 vCPUs (AMD EPYC).", "Together these used 5.7 vCPU-minutes."]}}